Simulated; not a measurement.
{"formula": "MgMn2O(PO4)2", "space_group": "Pnma", "property": "magnetic ground state among collinear orders", "method": {"name": "r²SCAN+U (U = 1.7 eV on Mn)", "program": "dft", "known_error": "On oxides and halides with a U in our tests, it told rightly whether a magnet has a net moment or is an antiferromagnet in 158 of 184, missed measured ordered moments by 0.3 μB on average, and gave an order to 10 of 11 that really have none. Its competing phases and elements may have used any of our builds. Put on one zero, their energies agreed within 0.13 meV per atom in nine of ten, but about one magnetic run in fifty ended in another state."}, "notes": ["The moments are spins alone, and a site's is that within a sphere whose radius is about 0.4 of its atom's shortest bond.", "A label such as Mn1 counts that element's sites, in the structure's order.", "In our tests on oxides, the gap in r²SCAN with a U missed measured ones by 0.5 eV on average, and was about as often too wide as too narrow."], "caution": "Some of these results are doubtful; see the notes after them.", "values": {"magnetic_order": "ferromagnetic", "kind_of_order_is_decided_in_this_method": false, "net_moment_μB_per_formula_unit": 8.0, "magnetisation_T": 0.58, "site_moments_μB": {"Mn1": 3.43, "Mn2": 3.25, "O5": 0.04}, "list_of_orders": [{"order": "spins opposed in none of the Mn1–Mn1 pairs at 3.08 Å, none of the Mn1–Mn2 pairs at 3.45 Å, all of the Mn2–Mn2 pairs at 5.01 Å and half of the Mn1–Mn2 pairs at 5.75 Å", "energy_meV_per_magnetic_atom": -0.2}, {"order": "parallel spins", "energy_meV_per_magnetic_atom": 0}, {"order": "spins opposed in none of the Mn1–Mn1 pairs at 3.08 Å, none of the Mn1–Mn2 pairs at 3.45 Å, none of the Mn2–Mn2 pairs at 5.01 Å and all of the Mn1–Mn2 pairs at 5.75 Å", "energy_meV_per_magnetic_atom": 0.5}, {"order": "spins opposed in all of the Mn1–Mn1 pairs at 3.08 Å, half of the Mn1–Mn2 pairs at 3.45 Å, none of the Mn2–Mn2 pairs at 5.01 Å and half of the Mn1–Mn2 pairs at 5.75 Å", "energy_meV_per_magnetic_atom": 25}]}, "structure": {"cell": {"a": 14.216, "b": 6.166, "c": 7.303}, "sites": [["Mg", "4c", 0.2248, 0.25, 0.1404], ["Mn", "4a", 0, 0, 0], ["Mn", "4c", 0.1173, 0.25, 0.6446], ["P", "4c", 0.3033, 0.25, 0.5854], ["P", "4c", 0.4277, 0.25, 0.1186], ["O", "4c", -0.0008, 0.25, 0.5331], ["O", "4c", 0.0452, 0.25, 0.8795], ["O", "4c", 0.2408, 0.25, 0.4149], ["O", "4c", 0.2362, 0.25, 0.756], ["O", "4c", 0.4764, 0.25, 0.3059], ["O", "8d", 0.1419, 0.5596, 0.6044], ["O", "8d", 0.1391, 0.5377, 0.0976]], "relaxed_in": "r²SCAN+U (U = 1.7 eV on Mn)", "starting_structure": "a calculated one from the Materials Project"}, "ground_state": {"method": "r²SCAN+U", "program": "dft", "energy_above_hull_meV_per_atom": 47}, "notes_on_the_results": {"notes": ["By their coarse meshes of k-points, the list's energies can be several meV off.", "The magnetic order is undecided, since the lowest states are too close to rank with confidence. One of them has opposed spins and no net moment, and the values are for another.", "This is the lowest state found from 34 collinear starts. The list's distances and energies, per Mn, are from rougher runs with fewer k-points, on the structure relaxed from parallel spins. The differences below zero are too small for those runs to tell, and the lowest had no final run. In the rougher runs, an opposed order at −0.2 meV per Mn has a gap in r²SCAN+U that is 0.10 eV wider than parallel spins'. The list leaves out further states, from +5.1 up.", "The electrons with a U may settle in several states, and this is the lowest that a search found in this cell."]}}